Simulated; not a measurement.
{"formula": "Rb3GaO3", "space_group": "C2/m", "property": "large polarons", "method": {"name": "r²SCAN, by Fröhlich's model and Feynman's solution of it, from the band masses, the Born charges and the vibrations at Γ", "program": "dft", "known_error": "In our tests on six simple semiconductors and halides, the electrons' coupling lay within 20% of the value that follows from measurements in five (listed by Devreese, arXiv:cond-mat/0004497) and was half of it in CuCl (whose measured phonon we took from memory), and holes, edges of d or f bands and compounds of Pb, Bi or Po weren't tested."}, "notes": ["Masses are in electron masses, at the polar phonons' energy from each band edge, and α is the Fröhlich coupling. The model leaves out short-range forces, which can trap a carrier whatever its α.", "The remaining notes are on the crystal's structure and ground state.", "The gap in r²SCAN is typically 20 to 30% too narrow, by our tests."], "caution": "Some of these results are doubtful; see the notes after them.", "values": {"electron_frohlich_coupling": 3.01, "electron_polaron_binding_meV": 109, "electron_polaron_mass_m_e": 0.73, "hole_frohlich_coupling": 14.8, "hole_polaron_binding_meV": null, "hole_polaron_mass_m_e": null, "mean_longitudinal_polar_phonon_meV": 35}, "structure": {"cell": {"a": 7.403, "b": 11.461, "c": 6.795, "beta": 103.7}, "sites": [["Rb", "4g", 0, 0.1935, 0], ["Rb", "4h", 0, 0.2624, 0.5], ["Rb", "4i", 0.3719, 0, 0.1539], ["Ga", "4i", 0.1644, 0, 0.6483], ["O", "4i", 0.097, 0, 0.356], ["O", "8j", 0.2163, 0.368, 0.2342]], "relaxed_in": "r²SCAN", "starting_structure": "a calculated one from the Materials Project"}, "ground_state": {"method": "r²SCAN", "program": "dft", "energy_above_hull_meV_per_atom": 0, "magnetic_order": "none"}, "notes_on_the_results": {"notes": ["ε∞ is 2.91 and ε₀ is 8.92, and 1/ε∞ − 1/ε₀, as a mean over directions, is 0.232. The longitudinal polar modes that screen most lie between 15 and 78 meV. One mean stands for them only roughly.", "Electrons, at Γ: the conductivity mass is 0.39, and α uses ⟨√m⟩² = 0.39. Summed over the polar modes, α is 3.01, and with a mean phonon of 35 meV the length √(ħ/2mω) is 16.9 Å. The polaron is bound by 109 meV, and its mass is 0.73.", "Holes, at Γ: the conductivity mass is 8.8, and α uses ⟨√m⟩² = 9.2. Summed over the polar modes, α is 14.82, and with a mean phonon of 34 meV the length √(ħ/2mω) is 3.5 Å. The polaron is bound by 898 meV, and its mass is 8200. The polaron's binding and mass count as no value, since so strongly coupled a carrier may well trap itself and hop, which a large polaron's model doesn't describe."]}, "run_times": {"this_property": ["r²SCAN DFPT Γ-point phonons, permittivity and Born charges with their ground state (14 atoms, 36 k-points, further k-points of its own for the field's response): 20 s on 16 vCPUs (AMD EPYC).", "r²SCAN single point with band energies (14 atoms, 36 k-points, bands at 105 k-points): 7 s on 16 vCPUs (AMD EPYC).", "Together these used 7.2 vCPU-minutes."]}}